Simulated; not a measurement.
{"formula": "BaYCo2O5", "space_group": "Pmma", "property": "surface energy and band edges", "of": {"face": "(1 0 1)", "terminations": ["O, with O at 0.33 Å and O at 0.99 Å beneath it as cut", "O, with O at 0.71 Å and Co at 0.92 Å beneath it as cut"]}, "method": {"name": "r²SCAN on a slab", "program": "dft"}, "notes": ["The slab's two sides differ, so its energy and stress are their means, and any pair of numbers is in the order of the terminations.", "The slab is bare and stoichiometric. A learned potential (PET-OMat) chose its cut.", "The remaining notes are on the crystal's structure and ground state.", "r²SCAN can choose the wrong magnetic order, or give one to a crystal that really has none.", "r²SCAN puts the magnetic metals Cr, Fe and Co too low in energy beside many of their compounds, so this crystal's energy above the hull may be too high."], "caution": "Some of these results are doubtful; see the notes after them.", "values": {"mean_surface_energy_J_per_m2": null, "ionisation_energy_eV": null, "electron_affinity_eV": null}, "structure": {"cell": {"a": 7.797, "b": 3.88, "c": 7.446}, "sites": [["Ba", "2a", 0, 0, 0], ["Y", "2c", 0, 0, 0.5], ["Co", "2f", 0.25, 0.5, 0.2476], ["Co", "2f", 0.25, 0.5, 0.7284], ["O", "2e", 0.25, 0, 0.3125], ["O", "2e", 0.25, 0, 0.6898], ["O", "2f", 0.25, 0.5, 0.0041], ["O", "4j", 0.0041, 0.5, 0.3112]], "relaxed_in": "r²SCAN", "starting_structure": "a measured one from the Crystallography Open Database", "slab": {"atoms": 108, "thickness_A": 16.2, "surface_cell": {"a": 7.76, "b": 10.78, "gamma": 90.0}}}, "ground_state": {"method": "r²SCAN", "program": "dft", "energy_above_hull_meV_per_atom": 29, "magnetic_order": "antiferromagnetic"}, "notes_on_the_results": {"notes": ["Those differ slightly, which adds to the error of any difference between the runs, and can by itself fail a check.", "As cut, the slab has an electric field inside, from a polar cut or from charge that passes between its sides, and it wasn't relaxed. Another termination of this face needn't have one. Such a field tilts a slab's levels, and makes its energy depend on its thickness. So its figures are unreliable, and none is given as a value.", "The cut breaks 19.1 Ba–O (2.75 to 3.04 Å), 7.2 Co–O (1.97 to 2.05 Å) and 4.8 Y–O (2.40 to 2.41 Å) bonds per nm², for the two new faces together.", "In r²SCAN+U (U = 2.3 eV on Co) the crystal has a gap of 0.43 eV. Here it's relaxed and cut without the U, which our slabs keep only for closed shells, or for magnets with a clear gap. The slab's d or f electrons may still have settled in other orbitals than the crystal's, which isn't checked directly.", "The remaining notes are on the crystal's structure and ground state.", "Without a U, the gap in r²SCAN of a compound with moments on an open d shell can be several times too narrow."], "on_the_method": {"known_error": "None applies, since it gives no value."}}, "run_times": {"this_property": ["The learned potential PET-OMat, first guess at the structure, which DFT may not use (36 atoms): 8 s on 4 vCPUs (Intel Xeon).", "The learned potential PET-OMat, screening and relaxations of candidate slabs, 4 runs: from 1.8 min (at most 96 atoms, 1 face) to 8.0 min (at most 200 atoms, 7 faces) on 16 vCPUs (Intel Xeon), summing to 16 min.", "r²SCAN single point, with its SCF unconverged (108 atoms, 16 k-points, spin-polarised, cell with vacuum): 2.1 h on 16 vCPUs (Intel Xeon).", "r²SCAN single point, with its SCF unconverged, 2 runs (108 atoms, 49 k-points, spin-polarised, cell with vacuum): 2.3 to 2.7 h each on 32 vCPUs (Intel Xeon).", "r²SCAN single point (108 atoms, 16 k-points, spin-polarised, cell with vacuum): 4.0 h on 32 vCPUs (Intel Xeon).", "r²SCAN single point, 14 runs (spin-polarised): from 60 s (36 atoms, 80 k-points) to 64 min (108 atoms, 42 k-points, cell with vacuum) on 16 vCPUs, summing to 3.6 h.", "r²SCAN single point, out of memory (108 atoms, 49 k-points, spin-polarised, cell with vacuum): 4 s on 32 vCPUs (Intel Xeon).", "r²SCAN relaxation in a fixed cell, 4 runs (9 k-points, spin-polarised, cell with vacuum): from 3.6 min (108 atoms, 8 steps) to 11 min (72 atoms, 9 steps) on 16 vCPUs, summing to 28 min.", "r²SCAN single point with band energies, 4 runs (spin-polarised): from 29 s (36 atoms, 3×3×3 k-mesh, bands at 1 k-point) to 14 min (108 atoms, 12 k-points, bands at 14 k-points, cell with vacuum) on 16 vCPUs, summing to 21 min.", "HSE06 single point with band energies (36 atoms, 3×3×3 k-mesh, bands at 2 k-points, spin-polarised): 2.7 min on 32 vCPUs (Intel Xeon).", "HSE06 single point, 2 runs (72 atoms, 6 k-points, spin-polarised, cell with vacuum): 34 to 47 min each on 16 vCPUs (Intel Xeon).", "Together these used 416 vCPU-hours.", "These runs were for 4 cuts of its faces together."]}}